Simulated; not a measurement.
{"formula": "LaAsP4", "space_group": "P2_1/m", "property": "Seebeck coefficient against doping and temperature", "of": {"carriers": "electrons"}, "method": {"name": "Boltzmann equation at a constant relaxation time, on r²SCAN's bands with spin–orbit coupling", "program": "The DFT code and BoltzTraP2 26.3.1", "known_error": "In our tests on 18 doped crystals with gaps under 1 eV in r²SCAN, it missed 76 measured coefficients by 24 μV/K in the median, and nine in ten by under 100. Our checks add no k-points between the lines that a note describes, so a value can occasionally be off by several times what they show, above all where many bands cross near an edge, as in a supercell."}, "notes": ["The undoped values hang on the gap, and the coefficient above all on the assumption that electrons and holes have the same relaxation time.", "Each mass is that of one parabolic band with as many electrons and the same conductivity or Seebeck coefficient. Those are of the electrons alone, and count the undoped crystal's own among them.", "The values without an axis are for grains of all orientations side by side. In so low a symmetry the axes are the conductivity's principal ones, which are found anew at each doping and temperature.", "While one sign of carrier conducts, the coefficient depends on how the relaxation time changes with energy, and not on its length. The second set of values has scattering in proportion to the density of states, which in doped crystals missed measurements by more, nearly always falling short, and sometimes had the wrong sign.", "Doping only moves the Fermi level in the static crystal's bands, which is crude at 10²¹ per cm³. Phonon drag and polarons are left out, and whether the crystal can be so doped or so heated isn't calculated."], "caution": "Some of these results are doubtful; see the notes after them.", "structure": {"cell": {"a": 5.132, "b": 9.862, "c": 5.597, "beta": 102.21}, "sites": [["La", "2e", 0.0085, 0.25, 0.1488], ["As", "2e", 0.7101, 0.25, 0.5921], ["P", "4f", 0.2975, 0.0265, 0.8989], ["P", "4f", 0.3803, 0.0841, 0.5507]], "relaxed_in": "r²SCAN", "starting_structure": "a calculated one, made by putting other elements into a structure from the Materials Project or the Crystallography Open Database and relaxing it with the learned potential PET-OMat"}, "values": {"net_doping_per_cm3": [1e+18, 1e+19, 1e+20, 1e+21], "seebeck_coefficient_microvolt_per_K": {"300 K": [-402, -219, -70, null], "600 K": [-126, -230, -132, null], "900 K": [-94, -128, -170, -65]}, "seebeck_coefficient_with_scattering_by_density_of_states_microvolt_per_K": {"300 K": [-370, -184, -43, null], "600 K": [-271, -234, -83, null], "900 K": [-200, -193, -113, -4]}, "seebeck_coefficient_by_axis_microvolt_per_K": {"best conducting": {"300 K": [-401, -216, -68, null], "600 K": [-81, -232, -128, null], "900 K": [-53, -105, -166, -75]}, "second": {"300 K": [-394, -219, -70, null], "600 K": [-143, -203, -132, null], "900 K": [-110, -124, -161, -80]}, "third": {"300 K": [null, null, -73, null], "600 K": [-207, -262, -140, null], "900 K": [-158, -183, -186, -21]}}, "conductivity_over_relaxation_time_1e18_per_ohm_m_s": {"300 K": [0.058, 0.57, 5.6, null], "600 K": [0.43, 0.73, 5.5, null], "900 K": [1.8, 2.0, 5.6, 39]}, "conductivity_over_relaxation_time_by_axis_1e18_per_ohm_m_s": {"best conducting": {"300 K": [0.087, 0.85, 8.0, null], "600 K": [0.63, 1.0, 7.8, null], "900 K": [2.6, 2.8, 7.7, 55]}, "second": {"300 K": [0.05, 0.48, 4.8, null], "600 K": [0.4, 0.64, 4.7, null], "900 K": [1.6, 1.7, 4.7, 38]}, "third": {"300 K": [null, null, 4.1, null], "600 K": [0.27, 0.51, 4.1, null], "900 K": [1.2, 1.4, 4.3, 25]}}, "undoped_seebeck_coefficient_microvolt_per_K": {"300 K": null, "600 K": -101, "900 K": -89}, "undoped_seebeck_coefficient_with_scattering_by_density_of_states_microvolt_per_K": {"300 K": -451, "600 K": -272, "900 K": -200}, "undoped_seebeck_coefficient_by_axis_microvolt_per_K": {"best conducting": {"300 K": null, "600 K": -40, "900 K": -47}, "second": {"300 K": -276, "600 K": -138, "900 K": -108}, "third": {"300 K": null, "600 K": -189, "900 K": -155}}, "undoped_conductivity_over_relaxation_time_1e18_per_ohm_m_s": {"300 K": 0.01, "600 K": 0.41, "900 K": 1.8}, "undoped_conductivity_over_relaxation_time_by_axis_1e18_per_ohm_m_s": {"best conducting": {"300 K": 0.015, "600 K": 0.61, "900 K": 2.6}, "second": {"300 K": 0.0093, "600 K": 0.38, "900 K": 1.6}, "third": {"300 K": null, "600 K": 0.26, "900 K": 1.2}}, "undoped_carriers_of_each_sign_per_cm3": {"300 K": 1.2e+17, "600 K": 5.2e+18, "900 K": 2.4e+19}, "fermi_level_above_the_conduction_band_bottom_eV": {"300 K": [-0.06, 0.01, 0.14, null], "600 K": [-0.08, -0.04, 0.13, null], "900 K": [-0.05, -0.03, 0.1, 0.49]}, "conductivity_mass_in_electron_masses": {"300 K": [0.49, 0.49, 0.5, null], "600 K": [0.5, 0.5, 0.51, null], "900 K": [0.52, 0.52, 0.53, 0.72]}, "seebeck_mass_in_electron_masses": {"300 K": [0.53, 0.53, 0.52, null], "600 K": [0.53, 0.53, 0.55, null], "900 K": [0.57, 0.57, 0.59, 0.74]}, "highest_power_factor_over_relaxation_time_1e10_W_per_m_K2_s": {"300 K": 3.2, "600 K": 11, "900 K": 20}, "doping_at_that_power_factor_per_cm3": {"300 K": 3e+19, "600 K": 3e+20, "900 K": 3e+20}, "seebeck_coefficient_at_that_power_factor_microvolt_per_K": {"300 K": -136, "600 K": -83, "900 K": -110}, "with_a_coefficient_of_at_least_100_microvolt_per_K": {"highest_power_factor_over_relaxation_time_1e10_W_per_m_K2_s": {"600 K": 10}, "doping_at_that_power_factor_per_cm3": {"600 K": 2e+20}, "seebeck_coefficient_at_that_power_factor_microvolt_per_K": {"600 K": -101}}, "gap_of_these_bands_eV": 0.27}, "ground_state": {"method": "r²SCAN", "program": "dft", "energy_above_hull_meV_per_atom": 4, "magnetic_order": "none"}, "notes_on_the_results": {"notes": ["The undoped crystal's own electrons and holes change the coefficient by 10 μV/K or more up to 10¹⁹ per cm³ at 600 K and up to 10²⁰ at 900 K, and the second set's often at heavier doping and lower temperature too. Those values hang on the gap, and on giving electrons and holes the same relaxation time. r²SCAN usually makes a gap too narrow. HSE06 gives these bands a gap of 0.63 eV.", "The bands have a gap of 0.27 eV, against a gap of 0.27 eV without spin–orbit coupling. r²SCAN puts empty f bands too low and filled ones too high, so these results would be unreliable if the narrow f bands of La lay near a band edge, which this calculation doesn't tell.", "Within 0.3 eV of their bottom, the conduction bands have minima at the zone-boundary point k = (0, 0, 0.5) (one valley) and at Γ (one valley, 0.23 eV higher). Here k is in the reciprocal axes of the conventional cell. Valleys with a barrier of under 15 meV between them count as one. Where two bands cross, the interpolation can make the crossing look like a valley.", "The sums count the calculated bands' states within 1.2 eV of the band edges, with BoltzTraP2's limit on the Fermi function's argument (fd._FD_XMAX) set to 60. For the second set, our script finds the mean squared velocity at each energy in bins of 0.005 meV, on up to eight randomly shifted k-meshes.", "BoltzTraP2 interpolated the bands from 682 k-points that symmetry leaves distinct, and misses further points near the edges by about 1 meV. The crystal's lattice planes lie up to 9.9 Å apart, so each k-point near a band edge was put on a line of 12 across the zone, at right angles to those planes. As a check, the sums were repeated with lines of half as many, and with a Fourier series that is smoother from one line to the next, and on a coarser mesh of the interpolated bands, each time with other random shifts. That changes the given tables of Seebeck coefficients and conductivities by 5% or less, with a coefficient's size taken as at least 86 μV/K and at most 500. Any that it changes by over 5%, or doesn't give, is null, as is an axis's coefficient wherever its conductivity is. So is any mass or power factor that rests on one, or itself changes by over 10%, or whose best doping isn't settled.", "A Seebeck coefficient is also null where the Fermi level would lie over 0.5 eV beyond the gap, which wasn't calculated.", "The highest power factor is sought among the dopings of 10¹⁷ to 10²¹ per cm³ that give the coefficient the carriers' own sign, and leave the Fermi level within 0.5 eV of the gap. At 600 K its coefficient is under 100 μV/K in size, so the carriers' own conduction of heat would leave a poor thermoelectric.", "The remaining notes are on the crystal's structure and ground state.", "In r²SCAN, a gap as narrow as this crystal's is often half the real one, or less."]}, "run_times": {"this_property": ["r²SCAN+SOC single point with band energies, 3 runs (12 atoms, 72 k-points): from 35 s (bands at 52 k-points) to 64 s (bands at 186 k-points) on 16 vCPUs (Intel Xeon), summing to 2.6 min.", "r²SCAN+SOC single point with band energies, 2 runs (12 atoms, 72 k-points, bands at 200 k-points): 64 to 71 s each on 16 vCPUs (Intel Xeon).", "BoltzTraP2, band interpolation and Boltzmann transport, 4 runs (12 atoms, 7 bands): from 7 s (455 irreducible k-points) to 22 s (682 irreducible k-points) on 4 vCPUs (AMD EPYC), summing to 46 s.", "BoltzTraP2, band interpolation and search for valleys (12 atoms, 7 bands, 288 irreducible k-points): 3 s on 4 vCPUs (Intel Xeon).", "Together these used 81 vCPU-minutes."]}}